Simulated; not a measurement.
{"formula": "Li4AgCu3F12", "space_group": "Im-3", "property": "magnetic ground state among collinear orders", "method": {"name": "r²SCAN", "program": "dft", "known_error": "On oxides and halides that come out as metals without a U in our tests, it told rightly whether a magnet has a net moment or is an antiferromagnet in 25 of 44, and gave moments to 32 of 38 that have no magnetic order. Its competing phases and elements may have used any of our builds. Put on one zero, their energies agreed within 0.13 meV per atom in nine of ten, but about one magnetic run in fifty ended in another state."}, "notes": ["The moments are spins alone, and a site's is that within a sphere whose radius is about 0.4 of its atom's shortest bond.", "The polarisation is averaged over about 0.1 eV.", "Without a U, r²SCAN can turn an insulating oxide or halide with moments into a metal.", "r²SCAN can give a metal moments that are too large, or that the real one lacks, and can choose the wrong order."], "caution": "Some of these results are doubtful; see the notes after them.", "values": {"magnetic_order": "ferromagnetic", "kind_of_order_is_decided_in_this_method": false, "net_moment_μB_per_formula_unit": 2.0, "magnetisation_T": 0.12, "site_moments_μB": {"Ag": -0.13, "Cu": 0.56, "F": 0.04}, "spin_polarisation_at_fermi_level_percent": 100, "whole_band_gap_of_the_insulating_spin_eV": 2.01, "list_of_orders": [{"order": "parallel spins", "energy_meV_per_magnetic_atom": 0}, {"order": "spins opposed in all of the Cu–Cu pairs at 3.69 Å", "energy_meV_per_magnetic_atom": 0.2}, {"order": "spins opposed in 1/3 of the Cu–Cu pairs at 3.69 Å", "energy_meV_per_magnetic_atom": 1.1}, {"order": "spins opposed in 2/3 of the Cu–Cu pairs at 3.69 Å", "energy_meV_per_magnetic_atom": 1.1}]}, "structure": {"cell": {"a": 7.374}, "sites": [["Li", "8c", 0.25, 0.25, 0.25], ["Ag", "2a", 0, 0, 0], ["Cu", "6b", 0, 0.5, 0.5], ["F", "24g", 0, 0.1725, 0.3171]], "relaxed_in": "r²SCAN", "starting_structure": "a calculated one from the Alexandria database"}, "ground_state": {"method": "r²SCAN", "program": "dft", "energy_above_hull_meV_per_atom": 19}, "notes_on_the_results": {"notes": ["By their coarse meshes of k-points, the list's energies can be several meV off.", "The magnetic order is undecided, since the lowest states are too close to rank with confidence. One of them has opposed spins and no net moment, and the values are for another.", "This is the lowest state found from seven collinear starts. The list's distances and energies, per Cu, are from rougher runs with fewer k-points, on the structure relaxed from parallel spins. With the full k-points, and relaxed only where that promised a gain, the best other state lies 0.3 meV per Cu higher. The list leaves out the state without moments, which lies at +306.", "The ground state's Fermi level lies less than 0.1 eV below a gap of about 1.7 eV, with 1 hole between them for every 20 atoms. A functional without exact exchange, or a high symmetry, can spread out a carrier that the real crystal traps. It is a half-metal, with its gap in the minority spin."]}}